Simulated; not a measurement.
{"formula": "NpNi2", "space_group": "Fd-3m", "property": "orbital make-up of the electronic states", "method": {"name": "r²SCAN, with Löwdin's projections of the states", "program": "our DFT code", "known_error": "In our tests on 61 crystals, our DFT code and VASP agreed within 0.05 eV on a centre and 1 point on a share nine times in ten, but another choice of orbitals often changes a share by 10 to 60% of itself, and typically moves a centre by 0.1 eV, or by 0.3 for an early metal's d and 0.7 for a metal's p."}, "notes": ["Our DFT code projects the states on free atoms' orbitals, made orthogonal by Löwdin's method, and our own script averages over energy, so counts and shares are approximate.", "A shell's centre is the mean energy of the middle 80% of its filled states, over all its element's atoms, and its marks are the means around their 10% and 90% points. Its count includes its share of the bonds, so a formally empty shell has one too.", "Energies are from the Fermi level, and states are counted down to −12 eV, or −17 for Np 6d. A shell may have gaps between its marks, so its centre is a mean and needn't be a level. Weight in a distant band can pull a mark far out, and the centre too.", "In reality the 5f states of Np are much changed by spin–orbit coupling and by correlation, which are left out, so their figures are only a rough guide.", "Densities of states are of both spins, and are converged to about 5%, except beside narrow peaks and in dips. Those at the Fermi level are averaged over about 0.1 eV, so beside a steep edge they take in its tail.", "The rest of the states lies in shells that aren't named, such as most elements' outer s, or in no orbital, as between the atoms. Most metals' empty p shells aren't projected on, so their neighbours' counts and shares take in part of that weight.", "The d shell of Np is wide enough to take in part of the neighbours' states, so its weight in the filled states and at the Fermi level can be too high.", "The remaining notes are on the crystal's structure and ground state.", "A partly filled 5f shell has several states in r²SCAN, and a calculation can end in one that is up to 0.1 eV per atom above the lowest, with another gap and another ranking of the magnetic orders. In our tests, r²SCAN's volumes for metals with moments on uranium, plutonium or americium ran from 6% too small to 15% too large.", "The ground state's moments on neptunium are the spins alone, without the orbital moments that spin–orbit coupling brings. The real moments on neptunium, and their order, may be quite different, and in many such metals they vanish.", "DFT can miss strong correlation in the 5f bands of neptunium, so the real states at the Fermi level may be quite different.", "r²SCAN can give a metal moments that are too large, or that the real one lacks, and can choose the wrong order."], "caution": "The crystal's structure or ground state is in some doubt; see the notes after the results.", "values": {"filled_shells": {"Np 6d": {"electrons_per_atom": 2.7, "centre_eV": -2.97, "lower_mark_eV": -4.9, "upper_mark_eV": -0.8}, "Np 5f": {"electrons_per_atom": 4.2, "centre_eV": -0.91, "lower_mark_eV": -2.5, "upper_mark_eV": -0.3}, "Ni 3d": {"electrons_per_atom": 8.8, "centre_eV": -2.01, "lower_mark_eV": -3.3, "upper_mark_eV": -0.7}}, "states_at_the_fermi_level_per_eV_per_atom": 0.49, "mean_states_per_eV_per_atom_in_ranges_from_the_fermi_level": {"−1.5 to 0 eV": 2.23, "−0.3 to 0 eV": 1.46, "0 to 0.3 eV": 0.28, "0 to 1.5 eV": 1.18}, "shares_at_the_fermi_level_percent": {"Ni 3d": 44, "Np 5f": 37, "Np 6d": 11, "the rest": 9}, "states_at_the_fermi_level_per_eV_per_atom_of_its_element": {"Np 6d": 0.16, "Np 5f": 0.54, "Ni 3d": 0.32}}, "structure": {"origin_choice": 2, "cell": {"a": 7.096}, "sites": [["Np", "8a", 0.125, 0.125, 0.125], ["Ni", "16d", 0.5, 0.5, 0.5]], "relaxed_in": "r²SCAN", "starting_structure": "a measured one from the Crystallography Open Database"}, "ground_state": {"method": "r²SCAN", "program": "our DFT code", "energy_above_hull_meV_per_atom": 0, "magnetic_order": "antiferromagnetic"}, "notes_on_the_results": {"notes": ["Within 1.5 eV of the Fermi level the density of states, per eV and atom and averaged over about 0.1 eV, is highest (3.29) at −1.40 eV. It stays above half of that from −2.88 to −0.18 eV, which reaches beyond those 1.5 eV. Within 1.5 eV of the Fermi level it is lowest (0.28) at +0.15 eV.", "The remaining notes are on the crystal's structure and ground state.", "In its magnetic order, a distortion strains the crystal by up to 1.2% and shifts atoms by up to 0.02 Å, which is averaged out in the structure that is given."]}, "run_times": {"this_property": ["Our DFT code, r²SCAN single point with density of states (12 atoms, 245 k-points, 1,521-point k-mesh for the density of states, spin-polarised): 51 s on 16 vCPUs (AMD EPYC)."]}}